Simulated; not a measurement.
{"material": "Pd₅In₃ on InGaP₂(110)", "family": "metallic compounds on III–V and II–VI semiconductors", "design": {"semiconductor": "InGaP2", "face": "(110)", "contact": "Pd5In3"}, "name": "Pd₅In₃ on InGaP₂(110)", "semiconductor": "InGaP2", "semiconductor_face": "(110)", "contact": "Pd5In3", "contact_structure": "relaxed from COD 1539292", "contact_space_group": "Pbam", "spin": "none, so any magnetic order is left out", "terminating_element": null, "segregated_element": null, "method": "Periodic cells of alternating semiconductor and contact, each with two interfaces and its own orientation of the contact, which takes the strain. The learned potential PET-MAD chose each cell's endings and arrangement. Our DFT code then relaxed all but the semiconductor's middle in r²SCAN (PAW, 480 eV). A barrier joins r²SCAN's Fermi level to the bulk's HSE06 band edges through the electrostatic potential in that middle, with spin–orbit coupling in the valence edge. It and the interface energy are means of the cell's two interfaces. The interface energy is against the bulk semiconductor and the strained contact, whose strain energy is the learned potential's, at the chemical potentials given, which are in the middle of any range that is left free, and against the pure element for any added atoms. That with no reservoir has each cell at the potentials that favour it least, of those that the two crystals allow with the difference between the two mixed elements held as given. A relaxation has settled once its forces are under 0.12 eV/Å and the next step promises under 0.03 eV, or once they are under 0.35 eV/Å and two steps have gained under 0.03 eV.", "check_against_measurements": {"summary": "This method failed its comparison with measurements on such contacts. Against 47 published barriers of cleanly laid contacts on III–V crystals, nearly all pure metals and two on an antimony-covered face, it was 0.30 eV off (root mean square), and 0.19 eV too low on average. The difference between two contacts on one crystal was 0.22 eV off, which is worse than the 0.17 eV of predicting none, though the difference between two semiconductors under one metal did beat that. These compounds, the ordered alloys and interface energies are unchecked. So these values are this method's, and aren't known to be a real contact's.", "properties": {}}, "notes": ["every interface is clean and at 0 K; the search lets the outer 3 to 4 Å of each crystal mix, which for a reactive metal can take up most or all of the contact, as that may be only 11 Å thick", "the search is short and can miss the lowest arrangement, and the barriers have no image lowering or band bending", "the k-mesh is shifted to leave out the zone's centre, so states at a band's very edge aren't sampled; a negative barrier means that the Fermi level lies in the band, and its size is rough", "VASP supplied the band edges' small steps from the k-mesh to the true extrema, and the spin–orbit shift", "the two mixed elements' chemical potentials differ as the energies of formation of InP and GaP do, or as nearly as the contact allows", "InGaP₂ is an ordered crystal, which stands for the alloy with equal parts"], "electron_barrier_eV": 1.08, "hole_barrier_eV": 0.65, "hse06_band_gap_eV": 1.73, "interface_energy_J_per_m2": 0.57, "interface_energy_with_no_reservoir_J_per_m2": 0.74, "values_are": "means over the cells", "cells_without_a_result": 0, "barrier_standard_error_eV": 0.12, "barrier_standard_error_is": "from the difference between a cell's two interfaces", "chemical_potentials_against_the_elements_eV": {"In": -0.35, "Ga": -0.64, "P": -0.35, "Pd": -0.73}, "cells": [{"contact_face": "(010)", "contact_strains_percent": [1.0, -5.7], "area_angstrom2": 45.7, "formula": "Ga12In36P26Pd32", "electron_barrier_eV": 1.05, "hole_barrier_eV": 0.68, "interface_energy_J_per_m2": 0.4, "rough_electron_barriers_at_the_semiconductors_upper_and_lower_faces_from_the_field_in_its_middle_eV": [1.29, 0.81], "k_mesh": [4, 4, 1], "largest_force_eV_per_angstrom": 0.023, "relaxation_settled": true, "thickest_mixed_layer_angstrom": 0.0, "contact_atoms": 54, "contact_atoms_over_3.6_angstrom_from_the_semiconductors": 40, "structure_from_the_learned_potential": {"lattice_angstrom": [[4.002, 5.714, 0.0], [-4.002, 5.714, 0.0], [-2.025, -1.045, 46.309]], "species": ["In", "In", "Pd", "Pd", "In", "In", "Pd", "Pd", "Pd", "Pd", "In", "In", "In", "In", "P", "P", "P", "P", "Ga", "Ga", "In", "In", "P", "P", "Ga", "P", "Ga", "P", "P", "In", "P", "In", "Ga", "P", "Ga", "P", "P", "In", "P", "In", "Ga", "P", "Ga", "P", "P", "In", "P", "In", "Ga", "P", "Ga", "P", "P", "P", "In", "In", "Ga", "Ga", "P", "P", "P", "P", "In", "In", "In", "In", "Pd", "Pd", "In", "In", "Pd", "Pd", "Pd", "Pd", "In", "In", "Pd", "Pd", "Pd", "Pd", "In", "In", "Pd", "Pd", "In", "In", "Pd", "Pd", "Pd", "Pd", "In", "In", "Pd", "Pd", "Pd", "Pd", "In", "In", "Pd", "Pd", "In", "In", "Pd", "Pd", "Pd", "Pd"], "cartesian_positions_angstrom": [[0.018, 2.379, -17.03], [0.018, 8.093, -17.03], [0.016, 11.101, -16.727], [0.016, 5.388, -16.728], [-1.984, 4.191, -15.452], [2.017, 4.192, -15.452], [-1.984, 7.005, -15.292], [2.019, 7.005, -15.29], [0.014, 8.644, -14.101], [0.016, 2.93, -14.1], [0.018, 5.986, -13.783], [0.019, 0.272, -13.783], [2.014, 8.445, -12.189], [-1.988, 8.447, -12.187], [0.012, 4.345, -11.858], [0.014, 10.058, -11.857], [2.009, 7.001, -10.074], [-1.993, 7.002, -10.074], [0.007, 5.702, -9.908], [0.007, 11.416, -9.908], [2.005, 8.545, -8.038], [-1.997, 8.545, -8.038], [0.005, 4.379, -7.965], [0.005, 10.093, -7.966], [4.002, 5.714, -6.003], [-2.001, 7.021, -6.003], [0.0, 5.714, -6.003], [2.001, 7.021, -6.003], [0.0, 10.119, -4.002], [2.001, 2.857, -4.002], [0.0, 4.406, -4.002], [-2.001, 2.857, -4.002], [4.002, 5.714, -2.001], [-2.001, 7.021, -2.001], [0.0, 5.714, -2.001], [2.001, 7.021, -2.001], [0.0, 10.119, 0.0], [2.001, 2.857, 0.0], [0.0, 4.406, 0.0], [-2.001, 2.857, 0.0], [4.002, 5.714, 2.001], [-2.001, 7.021, 2.001], [0.0, 5.714, 2.001], [2.001, 7.021, 2.001], [0.0, 10.119, 4.002], [2.001, 2.857, 4.002], [0.0, 4.406, 4.002], [-2.001, 2.857, 4.002], [4.002, 5.714, 6.003], [-2.001, 7.021, 6.003], [0.0, 5.714, 6.003], [2.001, 7.021, 6.003], [-0.004, 10.094, 7.954], [-0.004, 4.38, 7.954], [-2.005, 8.541, 8.057], [1.997, 8.541, 8.057], [-0.005, 5.686, 9.918], [-0.005, 11.4, 9.918], [-2.006, 7.007, 10.086], [1.996, 7.006, 10.086], [-0.008, 10.015, 11.83], [-0.008, 4.302, 11.83], [-2.011, 8.452, 12.268], [1.991, 8.451, 12.268], [-0.009, 6.119, 13.583], [-0.007, 0.405, 13.583], [1.993, 7.29, 14.795], [-2.009, 7.292, 14.796], [1.995, 4.234, 15.256], [-2.007, 4.232, 15.256], [-0.005, 11.408, 16.352], [-0.007, 5.694, 16.352], [-0.006, 2.846, 16.524], [-0.006, 8.56, 16.524], [-2.007, 7.076, 17.676], [1.995, 7.076, 17.675], [1.995, 4.345, 18.042], [-2.007, 4.345, 18.042], [-0.005, 0.302, 19.316], [-0.005, 6.016, 19.316], [-0.006, 3.143, 19.349], [-0.006, 8.857, 19.349], [-2.006, 7.672, 20.666], [1.996, 7.672, 20.666], [1.996, 4.956, 20.971], [-2.006, 4.956, 20.971], [-0.006, 3.481, 22.155], [-0.006, 9.195, 22.155], [-0.006, 0.624, 22.303], [-0.006, 6.337, 22.303], [-2.007, 7.806, 23.486], [1.995, 7.806, 23.486], [1.995, 4.817, 23.793], [-2.007, 4.817, 23.793], [-0.006, 3.148, 25.118], [-0.006, 8.862, 25.118], [-0.006, 0.293, 25.122], [-0.006, 6.006, 25.122], [-2.008, 7.19, 26.457], [1.994, 7.19, 26.457], [1.994, 4.205, 26.758], [-2.007, 4.205, 26.758], [-0.008, 5.672, 27.947], [-0.008, 11.386, 27.947], [-0.007, 2.808, 28.076], [-0.007, 8.522, 28.076]]}, "structure_relaxed_in_r2scan": {"lattice_angstrom": [[4.002, 5.714, 0.0], [-4.002, 5.714, 0.0], [-2.022, -1.009, 46.304]], "species": ["In", "In", "Pd", "Pd", "In", "In", "Pd", "Pd", "Pd", "Pd", "In", "In", "In", "In", "P", "P", "P", "P", "Ga", "Ga", "In", "In", "P", "P", "Ga", "P", "Ga", "P", "P", "In", "P", "In", "Ga", "P", "Ga", "P", "P", "In", "P", "In", "Ga", "P", "Ga", "P", "P", "In", "P", "In", "Ga", "P", "Ga", "P", "P", "P", "In", "In", "Ga", "Ga", "P", "P", "P", "P", "In", "In", "In", "In", "Pd", "Pd", "In", "In", "Pd", "Pd", "Pd", "Pd", "In", "In", "Pd", "Pd", "Pd", "Pd", "In", "In", "Pd", "Pd", "In", "In", "Pd", "Pd", "Pd", "Pd", "In", "In", "Pd", "Pd", "Pd", "Pd", "In", "In", "Pd", "Pd", "In", "In", "Pd", "Pd", "Pd", "Pd"], "cartesian_positions_angstrom": [[0.015, 2.366, -17.04], [0.015, 8.08, -17.04], [0.015, 11.098, -16.722], [0.015, 5.385, -16.722], [-1.986, 4.167, -15.459], [2.016, 4.167, -15.459], [-1.986, 6.998, -15.338], [2.016, 6.998, -15.338], [0.014, 8.612, -14.089], [0.015, 2.898, -14.089], [0.015, 5.952, -13.812], [0.015, 0.238, -13.812], [2.014, 8.467, -12.182], [-1.988, 8.468, -12.181], [0.012, 4.358, -11.848], [0.013, 10.072, -11.848], [2.009, 7.003, -10.065], [-1.993, 7.004, -10.065], [0.008, 5.707, -9.908], [0.008, 11.421, -9.908], [2.006, 8.546, -8.04], [-1.996, 8.546, -8.04], [0.005, 4.387, -7.965], [0.005, 10.101, -7.965], [4.002, 5.714, -6.003], [-2.001, 7.021, -6.003], [0.0, 5.714, -6.003], [2.001, 7.021, -6.003], [0.0, 10.119, -4.002], [2.001, 2.857, -4.002], [0.0, 4.406, -4.002], [-2.001, 2.857, -4.002], [4.002, 5.714, -2.001], [-2.001, 7.021, -2.001], [0.0, 5.714, -2.001], [2.001, 7.021, -2.001], [0.0, 10.119, 0.0], [2.001, 2.857, 0.0], [0.0, 4.406, 0.0], [-2.001, 2.857, 0.0], [4.002, 5.714, 2.001], [-2.001, 7.021, 2.001], [0.0, 5.714, 2.001], [2.001, 7.021, 2.001], [0.0, 10.119, 4.002], [2.001, 2.857, 4.002], [0.0, 4.406, 4.002], [-2.001, 2.857, 4.002], [4.002, 5.714, 6.003], [-2.001, 7.021, 6.003], [0.0, 5.714, 6.003], [2.001, 7.021, 6.003], [-0.002, 10.097, 7.954], [-0.002, 4.383, 7.954], [-2.003, 8.542, 8.05], [1.999, 8.542, 8.05], [-0.003, 5.682, 9.921], [-0.003, 11.396, 9.921], [-2.004, 7.005, 10.067], [1.998, 7.005, 10.067], [-0.004, 10.031, 11.859], [-0.004, 4.317, 11.859], [-2.005, 8.443, 12.266], [1.997, 8.442, 12.266], [-0.006, 6.162, 13.591], [-0.006, 0.448, 13.591], [1.995, 7.308, 14.824], [-2.007, 7.309, 14.824], [1.996, 4.239, 15.265], [-2.007, 4.238, 15.265], [-0.005, 11.401, 16.365], [-0.006, 5.688, 16.365], [-0.005, 2.841, 16.566], [-0.006, 8.554, 16.566], [-2.006, 7.068, 17.681], [1.996, 7.068, 17.681], [1.996, 4.343, 18.06], [-2.006, 4.343, 18.06], [-0.006, 0.279, 19.32], [-0.005, 5.993, 19.32], [-0.006, 3.124, 19.359], [-0.005, 8.837, 19.359], [-2.006, 7.643, 20.668], [1.996, 7.643, 20.668], [1.996, 4.942, 20.988], [-2.006, 4.942, 20.988], [-0.006, 3.457, 22.142], [-0.006, 9.17, 22.142], [-0.006, 0.589, 22.327], [-0.006, 6.303, 22.327], [-2.007, 7.799, 23.479], [1.995, 7.799, 23.479], [1.995, 4.8, 23.799], [-2.007, 4.8, 23.799], [-0.006, 3.166, 25.096], [-0.006, 8.88, 25.096], [-0.006, 0.304, 25.116], [-0.006, 6.017, 25.116], [-2.007, 7.224, 26.426], [1.995, 7.224, 26.426], [1.995, 4.217, 26.752], [-2.007, 4.217, 26.752], [-0.006, 5.696, 27.917], [-0.006, 11.409, 27.917], [-0.006, 2.83, 28.069], [-0.006, 8.544, 28.069]]}}, {"contact_face": "(010)", "contact_strains_percent": [0.2, -4.9], "area_angstrom2": 68.6, "formula": "Ga18In53P38Pd48", "electron_barrier_eV": 1.11, "hole_barrier_eV": 0.62, "interface_energy_J_per_m2": 0.74, "k_mesh": [4, 4, 1], "largest_force_eV_per_angstrom": 0.042, "relaxation_settled": true, "thickest_mixed_layer_angstrom": 0.0, "contact_atoms": 81, "contact_atoms_over_3.6_angstrom_from_the_semiconductors": 62, "structure_from_the_learned_potential": {"lattice_angstrom": [[4.002, 5.714, 0.0], [-8.004, 5.714, 0.0], [2.673, 1.567, 45.873]], "species": ["In", "In", "In", "Pd", "Pd", "Pd", "In", "Pd", "In", "In", "Pd", "Pd", "Pd", "Pd", "In", "In", "P", "In", "In", "In", "P", "P", "Ga", "P", "P", "Ga", "Ga", "In", "In", "In", "P", "P", "P", "Ga", "P", "Ga", "P", "Ga", "P", "P", "In", "P", "In", "P", "In", "Ga", "P", "Ga", "P", "Ga", "P", "P", "In", "P", "In", "P", "In", "Ga", "P", "Ga", "P", "Ga", "P", "P", "In", "P", "In", "P", "In", "Ga", "P", "Ga", "P", "Ga", "P", "P", "P", "P", "In", "In", "In", "Ga", "Ga", "Ga", "P", "P", "P", "P", "P", "P", "In", "In", "In", "Pd", "Pd", "In", "In", "In", "Pd", "Pd", "In", "In", "In", "Pd", "Pd", "Pd", "Pd", "Pd", "Pd", "In", "In", "In", "Pd", "Pd", "Pd", "In", "In", "In", "Pd", "Pd", "Pd", "Pd", "Pd", "Pd", "In", "In", "In", "Pd", "Pd", "Pd", "Pd", "Pd", "Pd", "In", "In", "In", "Pd", "Pd", "Pd", "Pd", "Pd", "Pd", "In", "In", "In", "Pd", "Pd", "Pd", "In", "In", "In", "Pd", "Pd", "Pd", "Pd", "Pd", "Pd"], "cartesian_positions_angstrom": [[-4.062, 8.096, -16.472], [-2.734, 4.462, -16.457], [2.64, 6.293, -16.472], [-1.241, 9.122, -16.246], [0.054, 5.471, -16.168], [-6.574, 7.183, -16.062], [-0.314, 3.194, -14.934], [2.295, 4.028, -14.853], [-2.882, 10.536, -14.759], [-1.685, 6.928, -14.744], [1.031, 8.07, -14.778], [-4.284, 5.552, -14.362], [-0.678, 0.854, -13.775], [-3.769, 8.197, -13.703], [0.724, 5.811, -13.446], [-6.191, 7.321, -12.884], [-3.909, 4.496, -12.239], [-1.875, 2.848, -12.136], [-1.771, 8.482, -12.034], [-4.776, 10.054, -12.051], [0.333, 4.203, -11.597], [-6.021, 6.931, -10.222], [-4.0, 5.66, -10.114], [-1.97, 6.982, -10.005], [2.011, 7.099, -9.992], [-4.039, 11.421, -9.886], [0.053, 5.724, -9.843], [-6.002, 8.487, -8.126], [-1.987, 8.572, -8.02], [-2.009, 2.903, -7.985], [-4.009, 4.44, -8.035], [-4.018, 10.083, -7.958], [0.036, 4.38, -7.919], [-4.002, 5.714, -6.003], [-2.001, 7.021, -6.003], [4.002, 5.714, -6.003], [-6.003, 7.021, -6.003], [0.0, 5.714, -6.003], [2.001, 7.021, -6.003], [-4.002, 4.406, -4.002], [-2.001, 8.57, -4.002], [-4.002, 10.119, -4.002], [2.001, 2.857, -4.002], [0.0, 4.406, -4.002], [-2.001, 2.857, -4.002], [-4.002, 5.714, -2.001], [-2.001, 7.021, -2.001], [4.002, 5.714, -2.001], [-6.003, 7.021, -2.001], [0.0, 5.714, -2.001], [2.001, 7.021, -2.001], [-4.002, 4.406, 0.0], [-2.001, 8.57, 0.0], [-4.002, 10.119, 0.0], [2.001, 2.857, 0.0], [0.0, 4.406, 0.0], [-2.001, 2.857, 0.0], [-4.002, 5.714, 2.001], [-2.001, 7.021, 2.001], [4.002, 5.714, 2.001], [-6.003, 7.021, 2.001], [0.0, 5.714, 2.001], [2.001, 7.021, 2.001], [-4.002, 4.406, 4.002], [-2.001, 8.57, 4.002], [-4.002, 10.119, 4.002], [2.001, 2.857, 4.002], [0.0, 4.406, 4.002], [-2.001, 2.857, 4.002], [-4.002, 5.714, 6.003], [-2.001, 7.021, 6.003], [4.002, 5.714, 6.003], [-6.003, 7.021, 6.003], [0.0, 5.714, 6.003], [2.001, 7.021, 6.003], [-0.014, 4.366, 7.952], [-4.006, 10.109, 7.964], [-3.994, 4.407, 7.992], [-6.008, 8.559, 8.033], [-1.99, 8.569, 8.023], [-2.02, 2.822, 8.058], [-4.006, 11.423, 9.932], [0.02, 5.627, 9.946], [-4.007, 5.722, 9.969], [-6.013, 7.028, 10.051], [-1.952, 6.985, 10.018], [1.963, 6.98, 10.09], [-3.991, 10.008, 11.818], [-0.043, 4.124, 11.82], [-3.954, 4.634, 12.088], [-1.947, 8.472, 12.1], [-5.889, 8.315, 12.287], [-2.119, 2.588, 12.311], [-1.771, 5.52, 12.93], [-4.425, 6.313, 13.697], [-7.052, 5.617, 13.733], [0.48, 4.59, 14.354], [-0.399, 7.405, 14.371], [-6.546, 7.888, 14.958], [-1.389, 9.731, 15.157], [-1.368, 1.334, 15.192], [-3.976, 8.688, 15.302], [-2.74, 4.953, 15.404], [-3.402, 11.208, 16.488], [-0.692, 3.57, 16.578], [2.027, 4.575, 16.562], [-2.011, 7.333, 16.65], [-4.678, 6.408, 16.706], [-3.323, 2.62, 16.716], [1.296, 2.154, 17.81], [-0.015, 5.92, 17.843], [-1.4, 9.754, 17.898], [-3.971, 8.857, 18.158], [-1.283, 1.2, 18.127], [-2.585, 5.015, 18.229], [2.292, 4.642, 19.488], [-3.033, 2.705, 19.526], [-4.373, 6.558, 19.498], [-0.356, 3.664, 19.502], [-1.696, 7.49, 19.521], [-7.045, 5.615, 19.46], [-6.137, 8.063, 20.821], [0.532, 6.133, 20.84], [-4.804, 4.257, 20.812], [-3.353, 9.058, 21.118], [-0.683, 1.418, 21.128], [-2.022, 5.23, 21.132], [2.616, 4.744, 22.315], [-2.717, 2.842, 22.317], [-4.052, 6.661, 22.307], [-0.054, 3.79, 22.458], [-1.383, 7.61, 22.453], [-6.722, 5.702, 22.446], [-6.021, 8.086, 23.636], [0.652, 6.182, 23.642], [-4.688, 4.292, 23.634], [-3.469, 9.007, 23.942], [-0.795, 1.381, 23.952], [-2.134, 5.204, 23.949], [2.312, 4.623, 25.276], [-3.033, 2.73, 25.253], [-4.369, 6.551, 25.276], [-0.356, 3.683, 25.263], [-1.701, 7.505, 25.268], [-7.035, 5.575, 25.278], [-6.597, 7.869, 26.598], [0.074, 5.989, 26.583], [-5.267, 4.074, 26.602], [-4.054, 8.786, 26.956], [2.638, 6.901, 26.892], [-2.71, 4.986, 26.862], [-7.358, 5.465, 28.112], [-0.65, 3.596, 28.07], [-2.018, 7.365, 28.08], [1.983, 4.54, 28.214], [-3.331, 2.623, 28.2], [-4.679, 6.388, 28.264]]}, "structure_relaxed_in_r2scan": {"lattice_angstrom": [[4.002, 5.714, 0.0], [-8.004, 5.714, 0.0], [2.665, 1.558, 45.869]], "species": ["In", "In", "In", "Pd", "Pd", "Pd", "In", "Pd", "In", "In", "Pd", "Pd", "Pd", "Pd", "In", "In", "P", "In", "In", "In", "P", "P", "Ga", "P", "P", "Ga", "Ga", "In", "In", "In", "P", "P", "P", "Ga", "P", "Ga", "P", "Ga", "P", "P", "In", "P", "In", "P", "In", "Ga", "P", "Ga", "P", "Ga", "P", "P", "In", "P", "In", "P", "In", "Ga", "P", "Ga", "P", "Ga", "P", "P", "In", "P", "In", "P", "In", "Ga", "P", "Ga", "P", "Ga", "P", "P", "P", "P", "In", "In", "In", "Ga", "Ga", "Ga", "P", "P", "P", "P", "P", "P", "In", "In", "In", "Pd", "Pd", "In", "In", "In", "Pd", "Pd", "In", "In", "In", "Pd", "Pd", "Pd", "Pd", "Pd", "Pd", "In", "In", "In", "Pd", "Pd", "Pd", "In", "In", "In", "Pd", "Pd", "Pd", "Pd", "Pd", "Pd", "In", "In", "In", "Pd", "Pd", "Pd", "Pd", "Pd", "Pd", "In", "In", "In", "Pd", "Pd", "Pd", "Pd", "Pd", "Pd", "In", "In", "In", "Pd", "Pd", "Pd", "In", "In", "In", "Pd", "Pd", "Pd", "Pd", "Pd", "Pd"], "cartesian_positions_angstrom": [[-4.045, 8.115, -16.483], [-2.711, 4.473, -16.448], [2.65, 6.292, -16.478], [-1.226, 9.16, -16.26], [0.06, 5.474, -16.177], [-6.542, 7.176, -16.029], [-0.326, 3.19, -14.941], [2.282, 4.024, -14.893], [-2.887, 10.538, -14.734], [-1.666, 6.965, -14.774], [1.043, 8.031, -14.822], [-4.289, 5.528, -14.361], [-0.686, 0.843, -13.77], [-3.772, 8.184, -13.721], [0.703, 5.787, -13.451], [-6.191, 7.338, -12.854], [-3.929, 4.492, -12.226], [-1.883, 2.836, -12.156], [-1.779, 8.451, -12.035], [-4.772, 10.032, -12.054], [0.35, 4.174, -11.593], [-6.03, 6.92, -10.216], [-4.002, 5.656, -10.102], [-1.972, 6.962, -10.001], [1.999, 7.114, -9.983], [-4.057, 11.407, -9.9], [0.066, 5.718, -9.842], [-6.001, 8.484, -8.121], [-1.995, 8.568, -8.02], [-2.016, 2.903, -7.975], [-4.015, 4.434, -8.031], [-4.026, 10.081, -7.954], [0.036, 4.373, -7.917], [-4.002, 5.714, -6.003], [-2.001, 7.021, -6.003], [4.002, 5.714, -6.003], [-6.003, 7.021, -6.003], [0.0, 5.714, -6.003], [2.001, 7.021, -6.003], [-4.002, 4.406, -4.002], [-2.001, 8.57, -4.002], [-4.002, 10.119, -4.002], [2.001, 2.857, -4.002], [0.0, 4.406, -4.002], [-2.001, 2.857, -4.002], [-4.002, 5.714, -2.001], [-2.001, 7.021, -2.001], [4.002, 5.714, -2.001], [-6.003, 7.021, -2.001], [0.0, 5.714, -2.001], [2.001, 7.021, -2.001], [-4.002, 4.406, 0.0], [-2.001, 8.57, 0.0], [-4.002, 10.119, 0.0], [2.001, 2.857, 0.0], [0.0, 4.406, 0.0], [-2.001, 2.857, 0.0], [-4.002, 5.714, 2.001], [-2.001, 7.021, 2.001], [4.002, 5.714, 2.001], [-6.003, 7.021, 2.001], [0.0, 5.714, 2.001], [2.001, 7.021, 2.001], [-4.002, 4.406, 4.002], [-2.001, 8.57, 4.002], [-4.002, 10.119, 4.002], [2.001, 2.857, 4.002], [0.0, 4.406, 4.002], [-2.001, 2.857, 4.002], [-4.002, 5.714, 6.003], [-2.001, 7.021, 6.003], [4.002, 5.714, 6.003], [-6.003, 7.021, 6.003], [0.0, 5.714, 6.003], [2.001, 7.021, 6.003], [-0.011, 4.356, 7.947], [-4.002, 10.112, 7.969], [-3.994, 4.406, 7.999], [-6.001, 8.555, 8.027], [-1.992, 8.573, 8.009], [-2.019, 2.814, 8.056], [-3.999, 11.418, 9.939], [0.013, 5.629, 9.928], [-4.011, 5.715, 9.984], [-6.014, 7.035, 10.053], [-1.96, 6.976, 9.981], [1.966, 6.97, 10.082], [-3.961, 9.997, 11.832], [-0.047, 4.147, 11.803], [-3.959, 4.61, 12.101], [-1.92, 8.445, 12.084], [-5.895, 8.333, 12.295], [-2.107, 2.598, 12.298], [-1.77, 5.57, 12.958], [-4.408, 6.318, 13.73], [-7.034, 5.611, 13.761], [0.489, 4.586, 14.341], [-0.369, 7.42, 14.389], [-6.535, 7.89, 14.97], [-1.389, 9.724, 15.195], [-1.373, 1.344, 15.179], [-3.975, 8.692, 15.324], [-2.738, 4.952, 15.412], [-3.39, 11.207, 16.513], [-0.68, 3.58, 16.588], [2.031, 4.595, 16.567], [-2.008, 7.342, 16.671], [-4.662, 6.414, 16.746], [-3.323, 2.634, 16.741], [1.299, 2.163, 17.812], [-0.008, 5.929, 17.842], [-1.403, 9.763, 17.92], [-3.971, 8.854, 18.186], [-1.276, 1.212, 18.141], [-2.569, 5.01, 18.24], [2.286, 4.648, 19.487], [-3.029, 2.706, 19.531], [-4.371, 6.555, 19.507], [-0.354, 3.659, 19.515], [-1.7, 7.494, 19.528], [-7.057, 5.622, 19.463], [-6.143, 8.064, 20.818], [0.517, 6.133, 20.843], [-4.814, 4.255, 20.804], [-3.362, 9.061, 21.123], [-0.69, 1.416, 21.137], [-2.034, 5.228, 21.138], [2.596, 4.742, 22.303], [-2.744, 2.832, 22.308], [-4.074, 6.656, 22.308], [-0.083, 3.787, 22.468], [-1.403, 7.598, 22.467], [-6.736, 5.696, 22.454], [-6.035, 8.092, 23.634], [0.646, 6.177, 23.648], [-4.697, 4.286, 23.629], [-3.482, 9.0, 23.942], [-0.808, 1.387, 23.955], [-2.147, 5.198, 23.956], [2.312, 4.631, 25.268], [-3.037, 2.733, 25.242], [-4.378, 6.546, 25.268], [-0.359, 3.683, 25.27], [-1.705, 7.503, 25.268], [-7.042, 5.578, 25.267], [-6.587, 7.877, 26.589], [0.081, 5.99, 26.577], [-5.262, 4.08, 26.588], [-4.05, 8.782, 26.958], [2.638, 6.903, 26.894], [-2.71, 4.993, 26.856], [-7.336, 5.467, 28.079], [-0.645, 3.603, 28.07], [-1.996, 7.377, 28.07], [1.994, 4.53, 28.201], [-3.32, 2.638, 28.19], [-4.662, 6.403, 28.271]]}}], "notes_on_the_results": {"notes": ["the search could add or remove atoms at the chemical potentials given, as if from a reservoir, and the interface energy includes what that gained; had the two crystals been their only source, with pure elements left over or the alloy's proportions shifted, the same cells would give 0.74 J/m², or less if those elements reacted in turn"]}, "run_times": ["structure search with the learned potential PET-MAD, 2 runs (106 to 157 atoms): 571 to 803 s each on 16 vCPUs (AMD EPYC, Intel Xeon).", "r²SCAN relaxation in our DFT code, 2 runs (106 to 157 atoms): 90 to 183 s each on 16 vCPUs (AMD EPYC).", "r²SCAN single point in our DFT code (106 atoms): 371 s on 16 vCPUs (AMD EPYC).", "r²SCAN single point in our DFT code (157 atoms): 547 s on 60 vCPUs (AMD EPYC)."]}